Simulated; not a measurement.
{"material": "amorphous Hf₇₆Zr₁₈Y₆ oxide", "family": "amorphous high-κ oxides", "design": {"base": "Hf", "second": "Zr", "second_percent": 18, "third": "Y", "third_percent": 6, "fourth": null, "fourth_percent": 0, "nitrogen": 0}, "nominal_atomic_percent": {"Hf": 25.59, "O": 66.33, "Y": 2.02, "Zr": 6.06}, "method": "One cell of this glass, which learned potentials quenched from the melt and DFT then relaxed. One cell's values scatter about the glass's. Springs kept the hot anions from pairing. So fast a quench leaves more disorder than a real glass has, and the composition may really crystallise or unmix. VASP then calculated the cells in r²SCAN+rVV10 at one k-point, without spin. A cell counts as relaxed if no force is over 0.15 eV/Å. A learned potential proposes how the ions follow a strain or a field, and directions in which it slides are pinned. That can leave one cell's modulus a fifth too high. The moduli are Voigt's averages, an upper bound. Neighbours are counted within 1.32 times the cation's usual distance to its three nearest anions, and their means are over the cations. The mean bond length averages each kind of bond's median. The formation energy is from the elements' crystals and molecules, whose runs had their own cutoff and k-meshes, with no correction. The electrons' responses are plain r²SCAN's. The spectrum is of independent electrons on a finer mesh, with the empty bands raised by HSE06's shift. Tauc's line is fitted where α is 30,000 to 200,000 per cm, and no gap is given where it ends well below the cells' lowest transitions. The index is at 633 nm, from ε∞ in a finite field, with that spectrum's dispersion.", "check_against_measurements": {"summary": "Against measurements on dense films and bulk glasses of oxides and oxynitrides, this method's mean error, and its root-mean-square error in a change, were: density 1% low and 5% (45 cases); Young's modulus 18% low and 21% (29 cases); index 1% high and 3% (34 cases); dielectric constant κ 3% low and 37% (76 cases); Tauc gap 13% low and 23% (31 cases, and 1 with no value). Over amorphous materials of all sorts, they were 1% high and 2% for 50 bond lengths, and 1% high and 13% for 53 coordination numbers. No formation energy or thermal conductivity was compared.", "properties": {"density": {"bar": "met", "least_change_taken_as_resolved": "12%"}, "Young's modulus": {"bar": "missed, with an error in a change of 21% (23% among films), against a bar of 11% and 64% for predicting no change", "least_change_taken_as_resolved": "26%"}, "refractive index": {"bar": "missed, with an error in a change of 4.1% among films, against a bar of 3.5% and 19% for predicting no change", "least_change_taken_as_resolved": "7%"}, "dielectric constant κ": {"bar": "missed, with an error in a change of 37% (45% among films), against a bar of 15% and 90% for predicting no change", "least_change_taken_as_resolved": "57%"}, "Tauc gap": {"bar": "missed, with an error in a change of 23%, against a bar of 9% and 39% for predicting no change", "least_change_taken_as_resolved": "26%"}, "mean bond length": {"bar": "missed, with an error in a change of 2.7% among films, against a bar of 2% and 22% for predicting no change", "least_change_taken_as_resolved": "4%"}, "mean coordination number": {"bar": "missed, with an error in a change of 13% (15% among films), against a bar of 10% and 69% for predicting no change", "least_change_taken_as_resolved": "17%"}}}, "atoms_in_the_cell": {"Hf": 26, "O": 67, "Y": 2, "Zr": 6}, "density_g_per_cm3": 8.458, "youngs_modulus_gpa": 149.333, "mean_coordination": 6.294, "mean_bond_length_angstrom": 2.119, "formation_energy_ev_per_atom": -3.702, "bulk_modulus_gpa": 110.938, "shear_modulus_gpa": 58.532, "failures": [], "structure_from_the_learned_potential": {"cubic_cell_side_angstrom": 10.87, "positions_angstrom": {"Hf": [[9.759, 6.821, 5.459], [4.742, 7.8, 7.074], [7.367, 9.378, 5.473], [4.586, 3.752, 3.798], [5.941, 9.934, 2.374], [10.54, 9.821, 6.599], [3.145, 2.023, 9.543], [3.426, 9.925, 4.371], [8.085, 9.514, 8.627], [10.569, 8.053, 10.113], [10.485, 1.642, 8.785], [7.461, 1.836, 4.232], [6.658, 6.56, 3.844], [7.281, 7.455, 0.265], [5.259, 10.248, 9.682], [3.828, 4.501, 7.278], [10.003, 5.89, 2.283], [7.268, 4.192, 1.453], [1.932, 2.044, 6.155], [2.598, 1.04, 1.746], [7.021, 4.461, 6.702], [0.925, 8.676, 2.237], [0.01, 2.993, 0.801], [1.843, 5.855, 10.633], [2.043, 6.798, 5.027], [10.792, 0.662, 3.88]], "O": [[9.262, 5.248, 4.13], [3.578, 2.416, 2.686], [10.154, 10.181, 2.372], [0.224, 7.099, 3.566], [1.058, 9.606, 0.365], [6.127, 7.623, 5.625], [8.743, 8.616, 6.869], [9.429, 2.165, 3.821], [3.3, 6.27, 6.529], [8.683, 7.416, 9.461], [10.534, 3.458, 9.693], [0.285, 9.233, 8.493], [3.908, 8.973, 8.71], [8.147, 3.223, 5.661], [7.869, 3.475, 8.388], [0.668, 1.632, 2.141], [3.424, 0.61, 5.777], [6.579, 3.103, 2.954], [9.24, 3.997, 1.599], [3.356, 8.591, 5.873], [3.343, 0.181, 10.576], [7.199, 5.368, 10.524], [5.982, 5.012, 5.053], [5.452, 7.929, 3.017], [0.896, 2.589, 4.561], [3.496, 5.245, 0.803], [3.02, 5.208, 9.064], [7.065, 0.372, 9.128], [7.235, 2.636, 0.228], [9.837, 1.307, 10.84], [2.105, 7.295, 1.277], [2.013, 2.472, 0.224], [2.615, 2.946, 7.862], [5.513, 10.143, 4.517], [10.804, 6.056, 9.914], [5.303, 7.222, 0.488], [2.602, 8.174, 3.519], [9.404, 0.202, 7.881], [4.763, 3.174, 9.987], [7.567, 8.985, 1.513], [0.679, 4.902, 1.33], [7.267, 0.577, 5.869], [5.493, 5.819, 7.851], [5.54, 3.121, 7.322], [5.491, 2.177, 4.886], [0.511, 5.399, 5.597], [4.701, 0.974, 8.471], [10.225, 7.627, 1.215], [8.753, 5.652, 6.873], [8.274, 7.765, 4.368], [7.906, 6.247, 2.023], [3.263, 5.612, 3.787], [7.483, 0.348, 2.812], [1.695, 10.529, 3.256], [5.546, 5.263, 2.495], [0.464, 8.046, 5.935], [3.967, 10.414, 2.409], [3.315, 3.537, 5.529], [9.413, 10.294, 4.953], [0.89, 0.257, 5.729], [10.841, 2.649, 6.991], [9.134, 9.66, 10.347], [1.446, 0.801, 8.734], [6.112, 9.599, 7.207], [1.787, 7.663, 9.703], [6.518, 8.664, 9.615], [5.874, 10.79, 0.587]], "Y": [[4.967, 5.425, 10.111], [9.077, 5.166, 9.11]], "Zr": [[6.521, 2.33, 9.317], [3.878, 6.722, 2.151], [8.778, 10.765, 1.113], [10.172, 3.65, 5.262], [2.081, 9.65, 9.468], [5.351, 0.932, 6.431]]}}, "structure_relaxed_by_dft": {"cubic_cell_side_angstrom": 10.812, "positions_angstrom": {"Hf": [[9.721, 6.82, 5.374], [4.74, 7.739, 7.035], [7.333, 9.328, 5.405], [4.584, 3.733, 3.764], [5.884, 9.868, 2.362], [10.49, 9.791, 6.557], [3.145, 1.978, 9.469], [3.397, 9.867, 4.352], [8.085, 9.456, 8.566], [10.453, 8.039, 10.218], [10.442, 1.704, 8.698], [7.431, 1.841, 4.23], [6.633, 6.509, 3.793], [7.228, 7.411, 0.259], [5.216, 10.146, 9.619], [3.825, 4.459, 7.242], [10.016, 5.89, 2.139], [7.243, 4.156, 1.417], [1.926, 2.05, 6.077], [2.613, 1.007, 1.704], [7.028, 4.459, 6.7], [0.881, 8.675, 2.266], [0.065, 2.969, 0.816], [1.735, 5.698, 10.621], [2.042, 6.764, 5.006], [10.713, 0.693, 3.826]], "O": [[9.226, 5.255, 4.029], [3.61, 2.354, 2.676], [10.031, 10.29, 2.27], [0.252, 7.049, 3.543], [1.062, 9.515, 0.351], [6.122, 7.556, 5.585], [8.707, 8.575, 6.791], [9.368, 2.202, 3.724], [3.296, 6.225, 6.51], [8.673, 7.39, 9.372], [10.747, 3.57, 9.621], [0.198, 9.161, 8.469], [3.848, 8.832, 8.695], [8.132, 3.21, 5.645], [7.942, 3.425, 8.393], [0.71, 1.606, 2.108], [3.409, 0.611, 5.734], [6.568, 3.119, 2.952], [9.21, 3.997, 1.476], [3.338, 8.535, 5.846], [3.313, 0.124, 10.497], [7.134, 5.309, 10.424], [5.99, 4.962, 5.033], [5.407, 7.881, 3.011], [0.894, 2.604, 4.484], [3.423, 5.229, 0.798], [2.959, 5.121, 9.026], [7.035, 0.345, 9.076], [7.254, 2.495, 0.295], [9.786, 1.391, 10.695], [1.971, 7.223, 1.261], [2.067, 2.453, 0.231], [2.623, 2.891, 7.796], [5.465, 10.08, 4.488], [10.449, 6.011, 10.594], [5.239, 7.218, 0.482], [2.595, 8.122, 3.483], [9.369, 0.24, 7.822], [4.77, 3.136, 9.947], [7.483, 8.956, 1.476], [0.815, 4.732, 1.549], [7.245, 0.562, 5.845], [5.483, 5.773, 7.812], [5.573, 3.091, 7.309], [5.47, 2.164, 4.864], [0.523, 5.395, 5.573], [4.682, 0.941, 8.434], [10.029, 7.815, 1.391], [8.765, 5.621, 6.834], [8.229, 7.75, 4.286], [7.854, 6.205, 1.965], [3.268, 5.584, 3.772], [7.39, 0.351, 2.824], [1.664, 10.463, 3.247], [5.495, 5.24, 2.442], [0.483, 8.038, 5.871], [3.911, 10.293, 2.355], [3.324, 3.526, 5.487], [9.366, 10.248, 4.892], [0.89, 0.275, 5.684], [10.809, 2.68, 6.917], [9.065, 9.652, 10.311], [1.42, 0.766, 8.679], [6.044, 9.55, 7.156], [1.549, 7.452, 9.58], [6.494, 8.582, 9.519], [5.868, 10.747, 0.56]], "Y": [[4.895, 5.398, 10.066], [9.112, 5.131, 9.113]], "Zr": [[6.533, 2.293, 9.294], [3.807, 6.713, 2.139], [8.599, 0.039, 1.044], [10.123, 3.683, 5.18], [2.012, 9.526, 9.383], [5.327, 0.914, 6.405]]}}, "run_times": ["melt and quench on the learned potential PET-MAD-S 1.6 (with VASP's single points, to correct its pressure), 6 runs (98 to 101 atoms): 7,113 to 10,944 s each on 4 vCPUs (AMD EPYC).", "r²SCAN+rVV10 relaxation in VASP, 6 runs (98 to 101 atoms): 267 to 967 s each on 16 vCPUs (AMD EPYC, Intel Xeon).", "r²SCAN response to a field in VASP, 4 runs (98 to 101 atoms): 1,740 to 2,267 s each on 16 vCPUs (AMD EPYC).", "r²SCAN+rVV10 force constants in VASP, 4 runs (98 to 101 atoms): 597 to 868 s each on 16 vCPUs (AMD EPYC, Intel Xeon).", "r²SCAN+rVV10 elastic constants in VASP, 6 runs (98 to 101 atoms): 770 to 1,381 s each on 16 vCPUs (AMD EPYC, Intel Xeon).", "HSE06 levels in VASP, 4 runs (98 to 101 atoms): 285 to 356 s each on 16 vCPUs (AMD EPYC).", "r²SCAN optical spectrum in VASP, 4 runs (98 to 101 atoms): 641 to 867 s each on 16 vCPUs (AMD EPYC, Intel Xeon)."]}